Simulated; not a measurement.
{"formula": "(NH4)2ReCl6", "space_group": "Fm-3m", "property": "magnetic ordering temperature, exchange couplings and magnons", "method": {"name": "r²SCAN+rVV10 fit to collinear orders' energies, with a classical Monte Carlo", "program": "The DFT code and UppASD 6.0.2", "known_error": "On insulators in our tests, it came within a quarter of the measured ordering temperature for 8 of 17, and was mostly too high."}, "notes": ["The couplings are from the energies of collinear orders, with the relaxed crystal held. 4 runs were made, in cells of up to 34 atoms. The k-meshes have 25 to 36 points.", "The Curie–Weiss temperature is much rougher than an ordering temperature, and can have the wrong sign where couplings compete.", "A coupling's neighbours are the number of such pairs that an atom of its first site has, on average.", "With the same couplings, quantum spins S would have mean-field and Curie–Weiss temperatures (S + 1)/S times as large as these classical ones.", "The values leave out spin–orbit coupling.", "The remaining notes are on the crystal's structure and ground state.", "Without a U, the gap in r²SCAN+rVV10 of a compound with moments on an open d shell can be several times too narrow.", "The magnetic orders were compared without spin–orbit coupling, which is strong on Re, and can change which is lowest.", "r²SCAN+rVV10 can choose the wrong magnetic order, or give one to a crystal that really has none."], "caution": "Some of these results are doubtful; see the notes after them.", "structure": {"cell": {"a": 9.774}, "sites": [["N", "8c", 0.25, 0.25, 0.25], ["H", "32f", 0.3106, 0.3106, 0.3106], ["Re", "4a", 0, 0, 0], ["Cl", "24e", 0.2416, 0, 0]], "relaxed_in": "r²SCAN+rVV10", "starting_structure": "a calculated one from the Materials Project"}, "values": {"neel_temperature_K": null, "mean_field_temperature_K": 34, "curie_weiss_temperature_K": -102, "model_keeps_the_order": true, "magnon_bandwidth_meV": 12, "fastest_magnon_speed_km_per_s": 8.7, "mean_spins_with_what_they_induce_μB": {"Re": 3.0}, "chief_couplings": [{"pair": "Re–Re", "distance_Å": 6.91, "neighbours": 12, "spins": "67% opposed", "J_meV": -2.19}]}, "ground_state": {"method": "r²SCAN+rVV10", "program": "dft", "energy_above_hull_meV_per_atom": 0, "magnetic_order": "antiferromagnetic"}, "notes_on_the_results": {"notes": ["They are fitted to E = −Σ J e·e over pairs of unit vectors, so a positive J favours parallel spins. There is 1 coupling, out to 6.9 Å, which takes in those of longer bonds. The fit misses the energies by 0.06 meV per spin, where those energies span 18 meV per spin.", "All of one atom's couplings add up to: Re +8.76 meV. In such a sum each counts as positive where it favours this order. In the model, parallel spins lie 18 meV per spin above this order, with the structure held.", "In the model this order is stable against every small turn, so no spiral, canting or other order lies lower.", "In a classical Monte Carlo (UppASD) it orders at 11 K, against 34 K in mean field. In two directions or three the order has next to no stiffness against a slow twist, since its couplings are weak there, or cancel. The Monte Carlo's figure then rests on what little holds the order together, and on the shape of the sample that was simulated, so it isn't given as a value. Whether and where the real crystal orders would also depend on quantum fluctuations and on the anisotropy, which is left out.", "The magnons are from linear spin-wave theory without anisotropy. The long waves' speed in the slowest direction couldn't be settled."]}, "run_times": {"this_property": ["r²SCAN+rVV10 single point, 4 runs (34 atoms, spin-polarised): from 6 s to 9 s (both of those: 36 k-points) on 16 vCPUs (AMD EPYC), summing to 28 s.", "UppASD, classical Heisenberg Monte Carlo temperature scan with the model's ground state and spin waves (2 spins and 12 couplings per cell, supercells of some thousands of spins): 28 s on 16 vCPUs (AMD EPYC).", "Together these used 15 vCPU-minutes."]}}